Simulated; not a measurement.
{"formula": "In4Sn3O12", "space_group": "P1", "property": "electronic permittivity and Born charges", "method": {"name": "HSE06 perturbation theory, with the ions held, on the structure from r²SCAN", "program": "dft", "known_error": "In our tests of HSE06 on 19 crystals without moments, the electronic permittivity was typically 2% from the measured one, and at worst 35% too low."}, "notes": ["Those differ slightly, which adds to the error of any difference between the runs, and can by itself fail a check.", "The indices and the reflectance, at normal incidence, hold well below the gap and above the vibrations, and the polarisability is by Clausius and Mossotti's relation. A single permittivity is a mean over directions, and the single index and the reflectance follow from the mean electronic permittivity. The principal indices are listed lowest first, and the birefringence is their spread.", "Tensors have x along a and y in the plane of a and b, and a Born tensor is that of the atom at its site's listed position, with a row for each direction of the field. An element's sites are numbered in the structure's order.", "The structure's stability wasn't tested in HSE06.", "The values leave out spin–orbit coupling.", "The remaining notes are on the crystal's structure and ground state.", "The gap of an oxide of Zn, Cd, In or tetravalent Sn in r²SCAN is often half the real one."], "caution": "Some of these results are doubtful; see the notes after them.", "structure": {"cell": {"a": 6.184, "b": 6.242, "c": 6.273, "alpha": 99.47, "beta": 99.46, "gamma": 99.46}, "sites": [["In", "1a", 0, 0, 0], ["In", "1a", 0.0924, 0.5525, 0.2547], ["In", "1a", 0.5343, 0.2897, 0.18], ["In", "1a", 0.7058, 0.8153, 0.4666], ["Sn", "1a", 0.2558, 0.0831, 0.5444], ["Sn", "1a", 0.3968, 0.6902, 0.8627], ["Sn", "1a", 0.7922, 0.3746, 0.7243], ["O", "1a", 0.0781, 0.5859, 0.9063], ["O", "1a", 0.2159, 0.2647, 0.294], ["O", "1a", 0.3022, 0.7595, 0.5544], ["O", "1a", 0.3403, 0.0032, 0.9568], ["O", "1a", 0.4521, 0.373, 0.7511], ["O", "1a", 0.478, 0.6252, 0.1739], ["O", "1a", 0.574, 0.105, 0.4609], ["O", "1a", 0.7147, 0.7684, 0.8058], ["O", "1a", 0.8106, 0.2736, 0.0248], ["O", "1a", 0.8144, 0.4975, 0.4479], ["O", "1a", 0.9856, 0.1179, 0.6822], ["O", "1a", 0.9841, 0.8667, 0.2874]], "relaxed_in": "r²SCAN", "starting_structure": "a calculated one from the Materials Project"}, "values": {"electronic_permittivity": 4.15, "refractive_index": 2.04, "principal_refractive_indices": [2.035, 2.04, 2.041], "birefringence": 0.006, "reflectance_below_the_gap": 0.117, "electronic_polarisability_Å3_per_formula_unit": 28.3, "electronic_permittivity_tensor": [[4.16, 0, 0], [0, 4.16, 0], [0, 0, 4.14]], "born_charges_e": [{"site": "In1", "mean": 3.42, "tensor": [[3.28, 0, 0.22], [-0.11, 3.45, 0], [0.22, -0.06, 3.54]]}, {"site": "In2", "mean": 3.49, "tensor": [[3.47, 0.02, -0.1], [-0.02, 3.44, 0.21], [-0.07, 0.2, 3.56]]}, {"site": "In3", "mean": 3.4, "tensor": [[3.35, 0.23, -0.1], [0.28, 3.33, 0.04], [-0.04, -0.02, 3.53]]}, {"site": "In4", "mean": 3.44, "tensor": [[3.52, 0.03, -0.1], [-0.08, 3.44, 0.19], [-0.04, 0.19, 3.35]]}, {"site": "Sn1", "mean": 4.28, "tensor": [[4.26, 0.32, 0.07], [0.3, 4.31, 0.02], [0.16, -0.12, 4.27]]}, {"site": "Sn2", "mean": 4.19, "tensor": [[4.3, -0.35, -0.23], [-0.14, 4.26, -0.47], [-0.35, -0.19, 4.02]]}, {"site": "Sn3", "mean": 4.32, "tensor": [[4.37, -0.14, 0.37], [-0.14, 4.37, 0.1], [0.27, 0.07, 4.23]]}, {"site": "O1", "mean": -2.2, "tensor": [[-2.48, -0.42, -0.13], [-0.46, -1.99, -0.05], [-0.17, -0.12, -2.14]]}, {"site": "O2", "mean": -2.2, "tensor": [[-2.03, 0.15, -0.11], [0.14, -2.4, 0.23], [-0.07, 0.31, -2.17]]}, {"site": "O3", "mean": -2.19, "tensor": [[-1.87, 0.17, -0.22], [0.12, -2.26, 0.1], [-0.22, 0.14, -2.44]]}, {"site": "O4", "mean": -2.19, "tensor": [[-2.1, 0.07, 0.02], [0.13, -2.38, -0.29], [0.1, -0.35, -2.09]]}, {"site": "O5", "mean": -2.22, "tensor": [[-2.28, 0.02, -0.03], [0.06, -2.44, -0.46], [0.02, -0.49, -1.94]]}, {"site": "O6", "mean": -2.23, "tensor": [[-2.0, 0.09, -0.23], [0.04, -2.13, 0.08], [-0.23, 0.17, -2.55]]}, {"site": "O7", "mean": -2.22, "tensor": [[-2.29, 0.05, -0.16], [0.08, -2.33, -0.05], [-0.08, 0.04, -2.03]]}, {"site": "O8", "mean": -2.21, "tensor": [[-2.42, -0.25, 0.01], [-0.28, -2.15, 0], [-0.03, -0.08, -2.08]]}, {"site": "O9", "mean": -2.21, "tensor": [[-2.33, 0.06, 0.18], [0.11, -2.03, 0.09], [0.12, 0.03, -2.28]]}, {"site": "O10", "mean": -2.2, "tensor": [[-2.02, -0.1, 0.17], [-0.11, -2.18, 0.24], [0.08, 0.25, -2.4]]}, {"site": "O11", "mean": -2.25, "tensor": [[-2.62, 0.22, 0.26], [0.26, -2.1, -0.02], [0.29, -0.08, -2.03]]}, {"site": "O12", "mean": -2.21, "tensor": [[-2.1, -0.15, 0.11], [-0.19, -2.2, 0.04], [0.03, 0.1, -2.34]]}]}, "ground_state": {"method": "r²SCAN", "program": "dft", "energy_above_hull_meV_per_atom": 40, "magnetic_order": "none"}, "notes_on_the_results": {"notes": ["The field's k-mesh was a little too coarse. So HSE06's response is corrected by two thirds of the change that r²SCAN shows from that mesh to a converged one, since HSE06's electronic permittivity changed by about that share in our tests. Uncorrected, the mean electronic permittivity is 4.12."]}, "run_times": {"this_property": ["HSE06 single point (19 atoms, 3×3×3 k-mesh): 29 s on 16 vCPUs (AMD EPYC).", "HSE06 DFPT permittivity and Born charges with their ground state (19 atoms, 3×3×3 k-mesh): 12 min on 16 vCPUs (AMD EPYC).", "r²SCAN DFPT permittivity and Born charges with their ground state (19 atoms, 3×3×3 k-mesh): 71 s on 16 vCPUs (AMD EPYC).", "r²SCAN DFPT permittivity and Born charges with their ground state (19 atoms, 75 k-points, further k-points of its own for the field's response): 3.7 min on 16 vCPUs (AMD EPYC).", "Together these used 4.6 vCPU-hours."]}}